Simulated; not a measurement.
{"formula": "ScMgPd2Al4", "space_group": "Amm2", "property": "electric field gradients and quadrupole couplings", "method": {"name": "r²SCAN", "program": "our DFT code", "known_error": "In our tests on 74 crystals, 83 quadrupole couplings of various elements lay typically 10% from the measured ones, and within 25% four times in five, though small ones can be far off."}, "notes": ["The gradients are for atoms at rest. Vzz is the tensor's principal value of largest size. A coupling is the size of eQVzz/h, for the isotope's tabulated quadrupole moment Q (Stone, IAEA, INDC(NDS)-0833, 2021). A site's number counts its element's sites in the structure's order."], "caution": "Some of these results are doubtful; see the notes after them.", "structure": {"cell": {"a": 6.957, "b": 4.144, "c": 9.542}, "sites": [["Sc", "2a", 0, 0, 0], ["Mg", "2b", 0.5, 0, 0.1401], ["Pd", "2a", 0, 0, 0.2817], ["Pd", "2b", 0.5, 0, 0.8596], ["Al", "4c", 0.1984, 0, 0.7102], ["Al", "4c", 0.3025, 0, 0.4262]], "relaxed_in": "r²SCAN", "starting_structure": "a calculated one from the Open Quantum Materials Database"}, "values": {"sites": {"Sc": {"Vzz_1e21_V_per_m2": 3.88, "asymmetry": 0.94, "isotope": "45Sc", "quadrupole_coupling_size_MHz": 20.6, "highest_NQR_line_MHz": 4.0}, "Mg": {"Vzz_1e21_V_per_m2": -1.37, "asymmetry": 0.86, "isotope": "25Mg", "quadrupole_coupling_size_MHz": 6.59, "highest_NQR_line_MHz": 1.78}, "Pd1": {"Vzz_1e21_V_per_m2": -5.21, "asymmetry": 0.1, "isotope": "105Pd", "quadrupole_coupling_size_MHz": 83.1, "highest_NQR_line_MHz": 24.9}, "Pd2": {"Vzz_1e21_V_per_m2": -2.31, "asymmetry": 0.6, "isotope": "105Pd", "quadrupole_coupling_size_MHz": 36.9, "highest_NQR_line_MHz": 10.4}, "Al1": {"Vzz_1e21_V_per_m2": 0.81, "asymmetry": 0.24, "Vzz_axis": "towards a neighbouring Al", "isotope": "27Al", "quadrupole_coupling_size_MHz": 2.86, "highest_NQR_line_MHz": 0.848}, "Al2": {"Vzz_1e21_V_per_m2": 1.89, "asymmetry": 0.48, "Vzz_axis": "at 52° to its shortest bond (to Pd)", "isotope": "27Al", "quadrupole_coupling_size_MHz": 6.7, "highest_NQR_line_MHz": 1.93}}}, "ground_state": {"method": "r²SCAN", "program": "our DFT code", "energy_above_hull_meV_per_atom": 29, "magnetic_order": "none"}, "notes_on_the_results": {"notes": ["By Löwdin's projections, Al1's p orbital along the axis of Vzz holds 0.81 electrons, and the two across it 0.86 each on average; Al2's p orbital along the axis of Vzz holds 0.77 electrons, and the two across it 0.87 each on average. These counts move charge from anions to cations, so they compare only between sites with like neighbours, and to about 0.03 electron. In our tests an imbalance of under 0.2 electron followed the gradient poorly.", "The gradient at Pd1 and Pd2 is what is left of large parts that cancel. In our repeats of gradients over 0.3 × 10²¹ V/m² that passed our other checks, our DFT code's and VASP's sizes differed by over a quarter at 3 of 36 sites of Pd and 12 of 55 of Pt.", "At Sc, Mg, Pd1 and Pd2, a coarser mesh of k-points may change the gradient by up to a quarter, or by 0.04 × 10²¹ V/m² where it is small.", "Where the asymmetry is near 1, Vzz's sign and axis say little."]}, "run_times": {"this_property": ["Our DFT code, r²SCAN single point with electric field gradients, 2 runs (8 atoms): 14 s (1,350 k-points) and 23 s (2,880 k-points) on 16 vCPUs (AMD EPYC).", "Our DFT code, r²SCAN single point (8 atoms, 800 k-points): 39 s on 4 vCPUs (AMD EPYC).", "Together these used 12 vCPU-minutes."]}}